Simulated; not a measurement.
{"material": "amorphous SiO₂/largely crystalline HfO₂ with an oxide layer of 50% Li and 50% Ti", "family": "dipole layers between amorphous silica and largely crystalline hafnia", "design": {"dopant": "Li", "codopant": "Ti", "share": 50}, "added_cations_1e14_per_cm2": {"Li": 3.63, "Ti": 3.63}, "method": "Learned potentials made this structure. NEP89 quenched the two films, and PET-MAD relaxed them, and then, with every mass set to 25 u, melted the middle of the stack at 5000 K, held it at 3200 K for 4.5 ps, cooled it to 1400 K in 9 ps and then to 100 K, and relaxed it. r²SCAN at 500 eV (PAW, Γ point, dipole correction) then relaxed it for up to 12 steps, towards 0.12 eV/Å. Atoms tagged 0 stayed where the potentials put them, and those tagged 2 moved as one body. The undoped stacks' and crystalline oxides' values were calculated beforehand in the DFT code, with the same PAW files. A threshold shift is the vacuum step of a blank, which is the same stack with a layer of HfO₂, less this stack's.", "check_against_measurements": "This method missed its check: for six elements, differences between mean shifts were 0.32 V off, where 0.25 was allowed and predicting no change gives 0.44. That supports a large change's direction, and not its size. The other quantities are unchecked. No measured shift was compared for Li. Measured with Ti alone, in other stacks: about +0.25 V for 1 nm of its oxide (Maeng et al., Applied Physics Letters 96, 082905, 2010).", "limits": "There is no silicon channel, gate metal or fixed charge, and the layer was put at the interface by hand. The potentials have no explicit long-range electrostatics. PET-MAD's energies favour large dipoles more than r²SCAN's do, so it probably exaggerates differences between layers. The slab's free faces can set its gap. The melt's height is fixed by an assumed volume for each oxide, which the added thickness mostly repeats.", "note": "This is one small glass. Its step scatters from glass to glass by 0.6 to 1.2 V, depending on the layer, so only the mean of many is a prediction. A state's shares are as the DFT code divides it among the atoms, and another division would give other shares.", "zero_of_the_shifts": "The blank only adds HfO₂ to HfO₂, which should shift nothing, yet its vacuum step lies 0.26 ± 0.05 V from that of the stack with no layer, for an unknown cause. So the zero of these shifts is unsure by about that much, and those from the blank were mostly more negative than the measured ones.", "threshold_shift_of_all_cells_V": {"mean": -0.652, "standard_error": 0.075, "cells": 128, "mean_from_the_stack_with_no_layer": -0.387}, "r2SCAN": {"vacuum_step_hafnia_less_silica_eV": 0.509, "slab_gap_eV": 3.057, "highest_filled_state_shares": {"O": 0.93, "Si": 0.0, "Hf": 0.05, "Ti": 0.02, "Li": 0.01}, "lowest_empty_state_shares": {"O": 0.23, "Si": 0.01, "Hf": 0.02, "Ti": 0.74, "Li": 0.0}, "threshold_shift_V": -1.485, "largest_force_left_eV_per_angstrom": 0.083, "dopants": {"Li": {"effective_coordination_number": 3.12, "oxygen_bond_angstrom": 1.96, "share_of_its_oxygens_on_Si": 0.46, "share_of_its_oxygens_on_Hf": 0.54}, "Ti": {"effective_coordination_number": 4.56, "oxygen_bond_angstrom": 1.875, "share_of_its_oxygens_on_Si": 0.25, "share_of_its_oxygens_on_Hf": 0.75}}, "Si_O_Si_bridges": 46, "oxygens_on_one_Si": 5, "O_O_bonds": 0}, "structure_from_the_learned_potentials": {"cell_angstrom": [10.5, 10.5, 28.0], "elements": "O O O O O O Si O Si Si Si O O O O O Si Si Si O O O O O O Si Si Si O O O Si O O O O Si O O O O Si O O O O Si Si O O Si Si O O Si O O O O O Si Si Si Si O O O Si O O O Si O O Hf O O Hf O Hf O O O Hf O Hf O O O O Hf O Hf Hf Hf Hf O O O O O O Hf O O O Hf O Hf O O O O Hf O O Hf Hf O O O Hf O O Hf O Hf O O O Hf Hf O O O Hf Hf O O O O Hf O O Ti O Li O O O Li Ti O O O O Ti Li Ti Li O O", "tags": "101110011011010001010010011000100001011110010000100011110011111001010101211122122221221112212111211211222111121122221212211221122111221221112221111111111111111111", "positions_angstrom": [[8.729, 0.039, 11.481], [5.072, 6.774, 6.339], [6.011, 4.247, 9.034], [10.472, 2.154, 11.144], [10.489, 7.408, 12.371], [7.881, 7.636, 6.002], [1.552, 8.604, 6.344], [6.006, 9.197, 13.66], [4.697, 5.147, 9.369], [4.148, 9.952, 6.177], [7.332, 9.979, 10.838], [5.208, 6.597, 9.939], [2.979, 3.093, 6.246], [4.353, 2.345, 12.112], [3.766, 5.393, 8.069], [9.77, 1.144, 8.434], [4.413, 2.364, 6.478], [4.421, 9.367, 13.808], [8.202, 1.289, 8.838], [3.853, 4.362, 10.514], [1.189, 4.68, 7.828], [5.832, 3.13, 6.17], [0.448, 10.413, 12.723], [2.469, 7.542, 7.209], [9.342, 5.638, 5.281], [0.907, 6.368, 11.572], [4.535, 0.801, 11.58], [9.357, 4.074, 5.728], [6.7, 7.83, 8.194], [0.802, 9.751, 7.208], [0.832, 6.554, 9.914], [0.252, 5.694, 8.689], [4.373, 0.968, 5.63], [9.897, 6.681, 7.689], [2.63, 5.498, 5.746], [7.092, 8.366, 10.748], [3.447, 0.871, 8.631], [7.876, 2.647, 9.673], [0.501, 10.246, 10.012], [7.7, 5.838, 9.929], [0.546, 4.764, 11.871], [7.42, 2.819, 6.45], [1.883, 1.278, 8.448], [4.244, 5.072, 13.01], [0.444, 3.66, 5.64], [4.423, 2.023, 8.066], [1.805, 4.212, 6.371], [0.62, 0.262, 8.447], [6.103, 0.395, 11.365], [3.784, 10.035, 7.77], [9.432, 7.019, 6.149], [6.34, 7.835, 6.616], [3.848, 10.203, 12.522], [10.1, 4.335, 9.5], [6.727, 7.156, 9.7], [2.434, 6.581, 12.002], [8.34, 2.939, 5.042], [7.462, 1.465, 7.383], [3.763, 7.837, 13.835], [3.733, 0.672, 10.176], [4.624, 3.939, 11.907], [10.084, 3.758, 11.056], [3.247, 6.33, 13.389], [3.541, 6.37, 6.794], [8.438, 3.956, 7.126], [7.58, 10.401, 9.288], [2.795, 9.296, 5.472], [7.26, 4.182, 10.166], [5.598, 9.187, 6.052], [6.251, 4.143, 11.558], [0.24, 7.899, 5.605], [10.316, 0.46, 11.359], [7.838, 2.935, 20.94], [5.787, 2.639, 17.493], [2.488, 6.592, 18.812], [8.986, 6.553, 17.091], [7.837, 9.936, 20.941], [3.999, 1.181, 21.437], [6.103, 3.389, 14.005], [1.334, 6.43, 22.533], [7.882, 1.183, 22.898], [10.366, 6.432, 21.139], [10.365, 2.932, 21.141], [7.636, 3.138, 18.833], [2.629, 4.681, 22.909], [1.334, 2.93, 22.533], [3.885, 8.02, 19.423], [3.465, 9.514, 17.477], [2.752, 1.653, 17.102], [7.881, 4.682, 22.896], [6.589, 2.929, 22.527], [5.855, 10.183, 18.064], [9.251, 4.681, 21.425], [2.502, 2.876, 18.727], [5.008, 4.766, 17.466], [7.664, 9.765, 18.777], [0.188, 1.18, 22.953], [1.078, 1.561, 19.187], [8.489, 9.389, 16.977], [5.442, 1.18, 22.958], [6.696, 4.789, 16.22], [5.89, 8.134, 16.255], [1.335, 9.929, 22.533], [0.187, 4.682, 22.955], [2.588, 6.434, 20.951], [6.55, 7.892, 18.875], [8.777, 5.006, 15.864], [8.977, 4.617, 19.309], [4.434, 0.677, 16.85], [10.364, 9.93, 21.142], [1.522, 4.707, 18.248], [8.443, 1.189, 19.104], [5.112, 9.93, 21.146], [6.588, 6.429, 22.526], [2.629, 1.184, 22.91], [5.441, 8.179, 22.958], [7.113, 9.363, 15.322], [9.252, 1.181, 21.425], [3.73, 1.182, 19.334], [2.586, 2.935, 20.95], [7.839, 6.434, 20.94], [7.936, 6.409, 18.875], [3.353, 4.099, 16.528], [2.629, 8.183, 22.907], [4.001, 8.18, 21.436], [1.286, 8.258, 18.966], [10.433, 8.347, 17.325], [5.441, 4.68, 22.958], [7.881, 8.182, 22.895], [8.153, 5.618, 14.051], [2.081, 10.279, 18.843], [6.882, 2.675, 15.699], [0.187, 8.179, 22.955], [5.112, 2.93, 21.146], [4.011, 10.244, 15.098], [6.588, 9.929, 22.527], [9.252, 8.18, 21.425], [2.353, 5.913, 14.649], [8.516, 3.109, 16.987], [9.091, 8.187, 19.25], [5.113, 6.429, 21.144], [3.999, 4.68, 21.437], [2.586, 9.936, 20.951], [3.864, 4.569, 19.259], [10.327, 8.818, 13.632], [0.526, 10.189, 17.513], [0.412, 2.907, 8.551], [6.521, 4.905, 18.88], [8.66, 9.033, 14.091], [4.11, 6.588, 17.435], [2.387, 7.853, 15.519], [7.554, 4.147, 13.243], [0.529, 8.512, 15.239], [8.55, 4.029, 11.513], [1.465, 6.845, 16.956], [8.562, 3.094, 14.417], [4.998, 8.33, 17.858], [10.129, 1.233, 18.077], [1.783, 5.09, 16.298], [10.342, 2.683, 14.967], [0.218, 4.362, 15.687], [6.447, 0.751, 15.65]]}, "structure_after_r2SCAN": {"cell_angstrom": [10.5, 10.5, 28.0], "elements": "O O O O O O Si O Si Si Si O O O O O Si Si Si O O O O O O Si Si Si O O O Si O O O O Si O O O O Si O O O O Si Si O O Si Si O O Si O O O O O Si Si Si Si O O O Si O O O Si O O Hf O O Hf O Hf O O O Hf O Hf O O O O Hf O Hf Hf Hf Hf O O O O O O Hf O O O Hf O Hf O O O O Hf O O Hf Hf O O O Hf O O Hf O Hf O O O Hf Hf O O O Hf Hf O O O O Hf O O Ti O Li O O O Li Ti O O O O Ti Li Ti Li O O", "tags": "101110011011010001010010011000100001011110010000100011110011111001010101211122122221221112212111211211222111121122221212211221122111221221112221111111111111111111", "positions_angstrom": [[8.766, 0.028, 11.465], [5.072, 6.774, 6.339], [6.056, 4.251, 8.987], [10.497, 2.134, 11.11], [10.667, 7.358, 12.286], [7.881, 7.636, 6.002], [1.552, 8.604, 6.344], [6.141, 8.935, 13.549], [4.729, 5.121, 9.352], [4.148, 9.952, 6.177], [7.372, 9.951, 10.834], [5.234, 6.565, 9.935], [2.979, 3.093, 6.246], [4.354, 2.246, 12.081], [3.766, 5.393, 8.069], [9.77, 1.144, 8.434], [4.413, 2.364, 6.478], [4.574, 9.181, 13.76], [8.202, 1.289, 8.838], [3.915, 4.269, 10.469], [1.189, 4.68, 7.828], [5.832, 3.13, 6.17], [0.5, 10.423, 12.736], [2.469, 7.542, 7.209], [9.342, 5.638, 5.281], [1.061, 6.299, 11.51], [4.561, 0.702, 11.574], [9.357, 4.074, 5.728], [6.7, 7.83, 8.194], [0.802, 9.751, 7.208], [0.913, 6.535, 9.866], [0.252, 5.694, 8.689], [4.373, 0.968, 5.63], [9.897, 6.681, 7.689], [2.63, 5.498, 5.746], [7.14, 8.342, 10.726], [3.447, 0.871, 8.631], [7.892, 2.643, 9.651], [0.523, 10.228, 10.001], [7.725, 5.822, 9.903], [0.649, 4.712, 11.803], [7.42, 2.819, 6.45], [1.883, 1.278, 8.448], [4.394, 4.962, 12.964], [0.444, 3.66, 5.64], [4.423, 2.023, 8.066], [1.805, 4.212, 6.371], [0.62, 0.262, 8.447], [6.141, 0.368, 11.341], [3.784, 10.035, 7.77], [9.432, 7.019, 6.149], [6.34, 7.835, 6.616], [3.949, 10.056, 12.503], [10.107, 4.328, 9.475], [6.748, 7.138, 9.698], [2.615, 6.459, 11.855], [8.34, 2.939, 5.042], [7.462, 1.465, 7.383], [3.844, 7.681, 13.784], [3.742, 0.612, 10.165], [4.685, 3.82, 11.859], [10.125, 3.744, 11.03], [3.349, 6.192, 13.292], [3.541, 6.37, 6.794], [8.438, 3.956, 7.126], [7.601, 10.389, 9.28], [2.795, 9.296, 5.472], [7.296, 4.167, 10.145], [5.598, 9.187, 6.052], [6.302, 4.005, 11.512], [0.24, 7.899, 5.605], [10.353, 0.434, 11.367], [8.065, 2.365, 20.842], [5.954, 2.138, 17.338], [2.73, 6.019, 18.702], [9.244, 5.988, 17.049], [8.065, 9.366, 20.842], [4.226, 0.612, 21.339], [6.23, 3.024, 13.937], [1.561, 5.86, 22.434], [8.109, 0.614, 22.799], [10.593, 5.862, 21.04], [10.592, 2.362, 21.042], [7.896, 2.605, 18.734], [2.856, 4.111, 22.81], [1.562, 2.36, 22.435], [4.024, 7.574, 19.314], [3.647, 9.066, 17.347], [3.066, 1.481, 16.96], [8.108, 4.113, 22.797], [6.816, 2.36, 22.429], [6.081, 9.686, 18.003], [9.479, 4.112, 21.327], [2.615, 2.316, 18.7], [5.213, 4.237, 17.336], [7.882, 9.219, 18.678], [0.415, 0.611, 22.855], [1.289, 0.916, 19.108], [8.67, 8.807, 16.868], [5.669, 0.61, 22.86], [6.94, 4.311, 16.179], [5.996, 7.708, 16.097], [1.562, 9.36, 22.435], [0.414, 4.112, 22.856], [2.815, 5.864, 20.853], [6.749, 7.347, 18.72], [9.054, 4.485, 15.782], [9.216, 4.056, 19.201], [4.649, 0.324, 16.906], [10.591, 9.361, 21.044], [1.798, 4.149, 17.978], [8.681, 0.636, 18.983], [5.34, 9.361, 21.047], [6.815, 5.86, 22.428], [2.856, 0.614, 22.811], [5.668, 7.61, 22.86], [7.281, 8.925, 15.23], [9.479, 0.611, 21.327], [3.933, 0.607, 19.169], [2.814, 2.366, 20.852], [8.066, 5.865, 20.842], [8.106, 5.855, 18.784], [3.687, 3.898, 16.043], [2.856, 7.613, 22.809], [4.228, 7.611, 21.337], [1.451, 7.625, 18.94], [10.619, 7.76, 17.293], [5.668, 4.111, 22.86], [8.108, 7.612, 22.796], [8.292, 5.292, 14.081], [2.293, 9.596, 18.811], [7.09, 2.228, 15.566], [0.414, 7.61, 22.857], [5.34, 2.361, 21.047], [4.249, 10.059, 15.06], [6.816, 9.36, 22.429], [9.479, 7.611, 21.326], [2.354, 5.723, 14.44], [8.73, 2.606, 16.851], [9.289, 7.629, 19.154], [5.34, 5.86, 21.045], [4.226, 4.11, 21.338], [2.814, 9.367, 20.853], [4.045, 4.014, 19.124], [10.508, 8.683, 13.602], [0.751, 9.579, 17.475], [0.53, 2.888, 8.643], [6.736, 4.326, 18.798], [8.818, 8.8, 13.939], [4.391, 6.086, 17.421], [2.477, 7.515, 15.437], [7.634, 3.892, 13.214], [0.657, 8.169, 15.158], [8.601, 4.028, 11.465], [1.718, 6.378, 16.847], [8.722, 2.754, 14.234], [5.183, 7.859, 17.737], [10.36, 0.625, 17.951], [2.042, 4.645, 16.061], [10.596, 2.29, 14.503], [0.466, 3.875, 15.426], [6.775, 0.301, 15.602]]}, "run_times": ["melt and quench of 2 cells with the learned potential PET-MAD, 64 runs (162 atoms): 2,114 to 5,623 s each on 4 vCPUs (AMD EPYC, Intel Xeon).", "r²SCAN relaxation, 128 runs (162 atoms): 72 to 1,006 s each on 16 vCPUs (AMD EPYC, Intel Xeon).", "HSE06 single point, 4 runs (162 atoms): 407 to 1,090 s each on 16 vCPUs (AMD EPYC, Intel Xeon)."]}